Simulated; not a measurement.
{"formula": "CuBrCl", "space_group": "Cm", "property": "relaxed structure and formation energy", "method": {"name": "r²SCAN+rVV10", "program": "dft", "known_error": "On layered crystals in our tests, it missed measured formation enthalpies by 0.08 eV per atom and volumes by 1.9% on average. Its competing phases and elements may have used any of our builds. Put on one zero, their energies agreed within 0.13 meV per atom in nine of ten, but about one magnetic run in fifty ended in another state."}, "notes": ["A learned potential took the relaxation's first steps, and DFT finished it. No distortion of lower symmetry was looked for, except any that an order of spins or orbitals brings, so the crystal may be unstable against one.", "The hull is built from a list of measured and predicted phases of these elements, in the same method. Most of those were relaxed by a learned potential and then loosely by DFT, which in a few left the potential's cell as it was.", "In our tests the cohesive energies of 22 transition metals missed by 0.4 eV per atom on average, and a compound carries its elements' errors in proportion.", "The formation energy is relative to fcc Cu, solid Br₂ and Cl₂ molecules.", "Its gap is called direct or indirect in the zone of the magnetic cell, which is 4 times as large as the crystal's primitive cell and folds its bands.", "Without a U, the gap in r²SCAN+rVV10 of a compound with moments on an open d shell can be several times too narrow.", "r²SCAN+rVV10 can choose the wrong magnetic order, or give one to a crystal that really has none."], "structure": {"cell": {"a": 6.969, "b": 3.379, "c": 6.886, "beta": 121.36}, "sites": [["Cu", "2a", 0, 0, 0], ["Br", "2a", 0.4939, 0, 0.7474], ["Cl", "2a", 0.509, 0, 0.2278]], "relaxed_in": "r²SCAN+rVV10", "before_relaxation": {"source": "a calculated one from the Open Quantum Materials Database", "space_group": "Cm", "cell": {"a": 7.419, "b": 3.384, "c": 6.957, "beta": 119.77}, "sites": [["Cu", "2a", 0, 0, 0], ["Br", "2a", 0.4912, 0, 0.7478], ["Cl", "2a", 0.5088, 0, 0.2246]]}}, "values": {"formation_energy_eV_per_atom": -0.61, "energy_above_hull_meV_per_atom": 3, "cohesive_energy_eV_per_atom": 2.92, "band_gap_eV": 0.91, "gap_is_direct": false, "least_direct_gap_eV": 0.95, "density_g_per_cm3": 4.29, "volume_Å3_per_atom": 23.08, "magnetic_order": "antiferromagnetic", "kind_of_order_is_decided_in_this_method": true, "net_moment_μB_per_formula_unit": 0.0, "dimensions_of_bonding": 2, "is_polar": true, "nearest_neighbours_Å": {"Cu–Cl": 2.28, "Cu–Br": 2.41}, "neighbours": {"Cu": "3 Cl (2 at 2.28 and 1 at 3.04 Å) and 3 Br (2 at 2.41 and 1 at 3.01 Å) [CuCl₃Br₃ octahedron, uneven bonds, angles 87 to 95°]", "Br": "3 Cu (2 at 2.41 and 1 at 3.01 Å, the nearest two 89° apart)", "Cl": "3 Cu (2 at 2.28 and 1 at 3.04 Å, the nearest two 95° apart)"}, "shortest_distances_of_other_pairs_Å": {"Cu–Cu": 3.38}, "lowest_mixture_of_other_formulas": [{"formula": "CuBr2", "space_group": "C2/m", "share_of_atoms": 0.5, "formation_energy_eV_per_atom": -0.422, "structure_is_from": "the Materials Project"}, {"formula": "CuCl2", "space_group": "C2/m", "share_of_atoms": 0.5, "formation_energy_eV_per_atom": -0.804, "structure_is_from": "the Materials Project"}], "energy_above_that_mixture_meV_per_atom": 3}, "notes_on_the_results": {"notes": ["Through its 3 Br and 3 Cl, Cu shares edges with 6 Cu.", "The strongest bonds, judged by their lengths, form layers, and the shortest contact between those is Br–Cl at 3.63 Å.", "Another structure of this formula, one from Alexandria in space group P-1, is level with the crystal, and its volume is about 2% larger.", "In its magnetic order, a distortion shifts atoms by up to 0.01 Å, which is averaged out in the structure that is given. Before that averaging, half of Cu has 3 Cl (1 at 2.28, 1 at 2.29 and 1 at 3.06 Å) and half has 3 Cl (1 at 2.28, 1 at 2.29 and 1 at 3.03 Å)."]}, "run_times": {"relaxation_and_ground_state": ["The learned potential PET-MAD, first guess at the structure, which DFT may not use (3 atoms): 11 s on 4 vCPUs (Intel Xeon).", "r²SCAN+rVV10 single point, 17 runs: from 5 s (3 atoms, 192 k-points, spin-polarised, light settings) to 24 s (6 atoms, 96 k-points, spin-polarised, light settings) on 4 vCPUs, summing to 3.5 min.", "r²SCAN+rVV10 single point, 5 runs (spin-polarised, light settings): from 5 s (6 atoms, 144 k-points) to 16 s (12 atoms, 48 k-points) on 16 vCPUs, summing to 42 s.", "r²SCAN+rVV10 relaxation, 5 runs (spin-polarised): from 12 s (3 atoms, 288 k-points, 8 steps) to 46 s (12 atoms, 216 k-points, 2 steps) on 16 vCPUs, summing to 2.1 min.", "r²SCAN+rVV10 single point with band energies, 3 runs (12 atoms, 216 k-points, spin-polarised): from 21 s (bands at 30 k-points) to 67 s (bands at 259 k-points) on 16 vCPUs (AMD EPYC), summing to 1.8 min.", "Together these used 89 vCPU-minutes."]}}